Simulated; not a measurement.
{"formula": "MnFe3S4", "space_group": "P-43m", "property": "refractive index and optical absorption", "method": {"name": "r²SCAN by independent particles, moved to HSE06's gap, without excitons, local fields, phonons or spin–orbit coupling", "program": "dft", "known_error": "We have no test on magnets, and in our tests on 54 other crystals with direct gaps over 1.2 eV, it missed the refractive index measured below the gap by 3% on average."}, "notes": ["HSE06 can open a false gap in a magnetic chalcogenide, pnictide or intermetallic compound of V, Cr, Fe, Co or Ni that is really a metal, or make a real gap far too wide: in one of our tests three times the measured one.", "The onsets share the error of HSE06's gap. In our tests on 44 magnetic insulators of 3d metals, HSE06 missed the measured gap, mostly an edge of absorption, by 0.7 eV on average, and was usually too wide.", "The remaining notes are on the crystal's structure and ground state.", "r²SCAN's large moments can open a gap in a chalcogenide or pnictide of Fe, Co or Ni that is really a metal, as FeSe is, though a real gap may also be over twice as wide.", "r²SCAN can choose the wrong magnetic order, or give one to a crystal that really has none."], "caution": "Some of these results are doubtful; see the notes after them.", "structure": {"cell": {"a": 5.416}, "sites": [["Mn", "1a", 0, 0, 0], ["Fe", "3d", 0.5, 0, 0], ["S", "4e", 0.2438, 0.2438, 0.2438]], "relaxed_in": "r²SCAN", "starting_structure": "a calculated one from the Alexandria database"}, "values": {"refractive_index_at_long_wavelengths": 2.61, "electronic_permittivity": 6.79, "refractive_index_at_589_nm": 2.9, "abbe_number": null, "onset_of_direct_absorption_at_1_per_μm_eV": 2.64, "onset_above_band_gap_eV": 0.23, "onset_of_direct_absorption_at_10_per_μm_eV": 2.76, "direct_absorption_at_589_nm_per_μm": 0, "efficiency_of_an_ideal_solar_cell_0.5_μm_thick_by_direct_absorption_percent": 9.0}, "ground_state": {"method": "r²SCAN", "program": "dft", "energy_above_hull_meV_per_atom": 98, "magnetic_order": "antiferromagnetic"}, "notes_on_the_results": {"notes": ["Every transition is moved up by 2.12 eV, which makes the least direct gap 2.59 eV, as in HSE06. The band gap in HSE06 is 2.41 eV, and without phonons nothing is absorbed between the two.", "The transition across r²SCAN's least direct gap is forbidden or nearly so: its Kane energy 2|p|²/m is under 0.01 eV. No transition at that point up to 3.0 eV higher has a mean Kane energy of 1 eV.", "Some polarisation reaches 1 per μm at 2.59 eV, and at 2.76 eV all of them do, a spread of 0.16 eV.", "Up to 10 eV, the mean ε₂, smoothed by 0.1 eV, has peaks of 7.7 at 3.1 eV, 7.8 at 4.9 eV, 4.3 at 7.1 eV and 5.2 at 9.3 eV.", "The mean index rises by 0.4307 from 656 to 486 nm, for an Abbe number of 4.4, which doesn't count, since the crystal absorbs at or near those wavelengths.", "Sunlight (AM1.5G) offers 7.3 mA/cm² above the band gap of 2.41 eV, of which a film 500 nm thick on a mirror, with no reflection at its front, absorbs 4.7 by direct transitions. With only the radiative loss of a perfect absorber with that gap, a film's efficiency would be 9.0%. That is as uncertain as the absorption near the edge.", "The shift exceeds the gap that it corrects, so the strength of the absorption near the edge is uncertain. Where that absorption is strong, the index is uncertain too, even at long wavelengths. In a magnet one shift for all transitions is crude, and those within an ion's own shell, which colour many such crystals, are missing. Its magnetic order, with its orbitals, has less symmetry than the given structure, and so adds to any difference between polarisations. Domains, or warmth, would average that part out.", "The order of its spins splits polarisations that the given structure makes alike, so the spread of the onsets is unsure, and the birefringence may owe something to that order.", "The remaining notes are on the crystal's structure and ground state.", "In its magnetic order, a distortion strains the crystal by up to 2.0% and shifts atoms by up to 0.03 Å, which is averaged out in the structure that is given."]}, "run_times": {"this_property": ["HSE06 single point (16 atoms, 32 k-points, spin-polarised): 90 s on 16 vCPUs (Intel Xeon).", "r²SCAN single point with independent-particle optics (16 atoms, 144 k-points, 72-point k-mesh for the optics, 189 bands, k·p interpolation between the k-points, spin-polarised): 1.9 min on 16 vCPUs (Intel Xeon).", "r²SCAN single point with independent-particle optics (16 atoms, 144 k-points, 1 k-point for the optics, 60 empty bands, spin-polarised): 26 s on 16 vCPUs (AMD EPYC).", "Together these used 62 vCPU-minutes."]}}